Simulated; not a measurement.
{"formula": "C32H34N4O2", "space_group": "P-1", "property": "orbital make-up of the electronic states", "method": {"name": "r²SCAN+rVV10, with Löwdin's projections of the states", "program": "our DFT code", "known_error": "In our tests on 61 crystals, our DFT code and VASP agreed within 0.05 eV on a centre and 1 point on a share nine times in ten, but another choice of orbitals often changes a share by 10 to 60% of itself, and typically moves a centre by 0.1 eV, or by 0.3 for an early metal's d and 0.7 for a metal's p."}, "notes": ["Our DFT code projects the states on free atoms' orbitals, made orthogonal by Löwdin's method, and our own script averages over energy, so counts and shares are approximate.", "A shell's centre is the mean energy of the middle 80% of its filled states, over all its element's atoms, and its marks are the means around their 10% and 90% points. Its count includes its share of the bonds, so a formally empty shell has one too.", "What a shell has below the lowest energy that is counted, as in the 2s bands of N, O and F, is left out, so its count can be short.", "Energies are from the valence-band top, and states are counted down to −12 eV. A shell may have gaps between its marks, so its centre is a mean and needn't be a level. Weight in a distant band can pull a mark far out, and the centre too.", "The shares of the highest filled and the lowest empty state are means over any states that are degenerate with them. Those within 0.3 eV can differ, since a flatter band nearby can outweigh that state.", "The rest of the states lies in shells that aren't named, such as most elements' outer s, or in no orbital, as between the atoms.", "The remaining notes are on the crystal's structure and ground state.", "r²SCAN+rVV10 can choose the wrong magnetic order, or give one to a crystal that really has none."], "caution": "The crystal's structure or ground state is in some doubt; see the notes after the results.", "structure": {"cell": {"a": 5.807, "b": 6.275, "c": 18.365, "alpha": 89.87, "beta": 90.29, "gamma": 80.27}, "sites": [["C", "2i", 0.0093, 0.4594, 0.364], ["C", "2i", 0.01, 0.1743, 0.5917], ["C", "2i", 0.0355, 0.6992, 0.1026], ["C", "2i", 0.0931, 0.6577, 0.3623], ["C", "2i", 0.1732, 0.5679, 0.5914], ["C", "2i", 0.1941, 0.2016, 0.5473], ["C", "2i", 0.2295, 0.2323, 0.8982], ["C", "2i", 0.2667, 0.6916, 0.3124], ["C", "2i", 0.2781, 0.3982, 0.5467], ["C", "2i", 0.3255, 0.2562, 0.9749], ["C", "2i", 0.3035, 0.897, 0.7423], ["C", "2i", 0.3459, 0.351, 0.8428], ["C", "2i", 0.3288, 0.1579, 0.1818], ["C", "2i", 0.4032, 0.7237, 0.2652], ["C", "2i", 0.4355, 0.9855, 0.8043], ["C", "2i", 0.4585, 0.2205, 0.7917], ["H", "2i", 0.0549, 0.9777, 0.4075], ["H", "2i", 0.0894, 0.3297, 0.3289], ["H", "2i", 0.0779, 0.5292, 0.0875], ["H", "2i", 0.107, 0.7193, 0.1567], ["H", "2i", 0.1138, 0.7955, 0.0631], ["H", "2i", 0.1324, 0.9971, 0.7343], ["H", "2i", 0.2345, 0.1684, 0.0137], ["H", "2i", 0.2408, 0.7183, 0.5906], ["H", "2i", 0.2232, 0.1663, 0.231], ["H", "2i", 0.2948, 0.4272, 0.9894], ["H", "2i", 0.2778, 0.0713, 0.5128], ["H", "2i", 0.2322, 0.0948, 0.138], ["H", "2i", 0.2813, 0.7311, 0.7536], ["H", "2i", 0.3362, 0.5242, 0.8474], ["H", "2i", 0.3537, 0.3213, 0.1677], ["H", "2i", 0.4032, 0.8981, 0.6921], ["H", "2i", 0.5125, 0.196, 0.9784], ["O", "2i", 0.2216, 0.8482, 0.9013], ["N", "2i", 0.294, 0.0073, 0.8717], ["N", "2i", 0.4661, 0.4094, 0.5005]], "relaxed_in": "r²SCAN+rVV10", "starting_structure": "a measured one from the Crystallography Open Database"}, "values": {"filled_shells": {"C 2p": {"electrons_per_atom": 2.8, "centre_eV": -5.66, "lower_mark_eV": -9.6, "upper_mark_eV": -2.3}, "H 1s": {"electrons_per_atom": 0.6, "centre_eV": -5.96, "lower_mark_eV": -9.6, "upper_mark_eV": -4.2}, "O 2p": {"electrons_per_atom": 4.4, "centre_eV": -3.97, "lower_mark_eV": -8.3, "upper_mark_eV": -0.8}, "N 2p": {"electrons_per_atom": 2.9, "centre_eV": -5.54, "lower_mark_eV": -9.9, "upper_mark_eV": -0.8}}, "shares_within_0.3_eV_of_the_valence_band_top_percent": {"N 2p": 44, "O 2p": 41, "C 2p": 10, "H 1s": 1, "the rest": 3}, "shares_within_0.3_eV_of_the_conduction_band_bottom_percent": {"C 2p": 62, "N 2p": 36, "the rest": 2}, "shares_of_the_highest_filled_state_percent": {"N 2p": 44, "O 2p": 42, "C 2p": 10, "H 1s": 1, "the rest": 3}, "shares_of_the_lowest_empty_state_percent": {"C 2p": 58, "N 2p": 39, "the rest": 2}}, "ground_state": {"method": "r²SCAN+rVV10", "program": "our DFT code", "energy_above_hull_meV_per_atom": 281, "magnetic_order": "antiferromagnetic", "kind_of_order_is_decided_in_this_method": false}, "notes_on_the_results": {"notes": ["The remaining notes are on the crystal's structure and ground state.", "Its volume ends 6% smaller than in the measured structure from which it began. The calculation leaves out thermal and zero-point expansion.", "The magnetic order is undecided, since the lowest states are too close to rank with confidence.", "Where a spin is spread over several atoms, as here, the gap in r²SCAN+rVV10 was typically about half of HSE06's in our tests."]}, "run_times": {"this_property": ["Our DFT code, r²SCAN+rVV10 single point with density of states (72 atoms, 75 k-points, 270-point k-mesh for the density of states, spin-polarised): 23 min on 16 vCPUs (AMD EPYC)."]}}